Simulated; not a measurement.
{"formula": "Cs2KTbCl6", "space_group": "Fm-3m", "property": "electric field gradients and quadrupole couplings", "method": {"name": "r²SCAN+rVV10", "program": "our DFT code", "known_error": "In our tests on 74 crystals, 83 quadrupole couplings of various elements lay typically 10% from the measured ones, and within 25% four times in five, though small ones can be far off."}, "notes": ["The gradients are for atoms at rest. Vzz is the tensor's principal value of largest size. A coupling is the size of eQVzz/h, for the isotope's tabulated quadrupole moment Q (Stone, IAEA, INDC(NDS)-0833, 2021).", "Any hyperfine field from the 4f moments of Tb is left out.", "The remaining notes are on the crystal's structure and ground state.", "A real form can lie above another if it is made at high pressure or temperature. DFT can also misrank two forms, as r²SCAN puts rutile above anatase, and hcp Co above bcc.", "Tb is calculated as trivalent, with its 4f electrons held in the core, so their moment and levels are left out. Its PAW file is pslibrary's, regenerated with an added f projector that was set by agreement with VASP.", "The gap in r²SCAN+rVV10 is usually too narrow, but the 4f levels that are left out, above all Pr's and Tb's, can really lie inside a wide gap, and make the real one narrower still."], "values": {"sites": {"Cs": {"Vzz_1e21_V_per_m2": 0.0}, "K": {"Vzz_1e21_V_per_m2": 0.0}, "Tb": {"Vzz_1e21_V_per_m2": 0.0}, "Cl": {"Vzz_1e21_V_per_m2": 1.77, "asymmetry": 0.0, "Vzz_axis": "along ⟨100⟩ (along its bonds to K and Tb)", "isotope": "35Cl", "quadrupole_coupling_size_MHz": 3.5, "highest_NQR_line_MHz": 1.75}}}, "structure": {"cell": {"a": 11.095}, "sites": [["Cs", "8c", 0.25, 0.25, 0.25], ["K", "4a", 0, 0, 0], ["Tb", "4b", 0.5, 0.5, 0.5], ["Cl", "24e", 0.2635, 0, 0]], "relaxed_in": "r²SCAN+rVV10", "starting_structure": "a calculated one from the Materials Project"}, "ground_state": {"method": "r²SCAN+rVV10", "program": "our DFT code", "energy_above_hull_meV_per_atom": 13, "magnetic_order_without_4f_moments": "none"}, "notes_on_the_results": {"notes": ["Among the atoms of Cl, Vzz lies along 3 different directions.", "By Löwdin's projections, Cl's p orbital along the axis of Vzz holds 1.82 electrons, and the two across it 1.86 each on average. These counts move charge from anions to cations, so they compare only between sites with like neighbours, and to about 0.03 electron. In our tests an imbalance of under 0.2 electron followed the gradient poorly.", "The remaining notes are on the crystal's structure and ground state.", "Another structure of this formula, one from Alexandria in space group P2_1/c, lies 10 meV per atom below the crystal."]}, "run_times": {"this_property": ["Our DFT code, r²SCAN+rVV10 single point with electric field gradients (10 atoms, 5×5×5 k-mesh): 10 s on 4 vCPUs (AMD EPYC).", "Our DFT code, r²SCAN+rVV10 single point (10 atoms, 5×5×5 k-mesh): 14 s on 4 vCPUs (AMD EPYC).", "Together these used 96 vCPU-seconds."]}}